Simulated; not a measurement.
{"formula": "Ca2Ir3Ga9", "space_group": "C2/c", "property": "Bader charges", "method": {"name": "r²SCAN, with Bader's analysis of the density", "program": "our DFT code", "known_error": "In our tests on over 100 crystals, our DFT code's and VASP's mean charges of an element differed by 0.01 e in the median, and by about 0.3 e at most, in perchlorates, where our DFT code's match a calculation with all the electrons."}, "notes": ["Sites are numbered by element in the order of the structure's list, and are given only where an element's atoms differ by 0.05 e or more.", "A Bader charge is not an oxidation state: in a salt it's usually smaller, and in an alloy it also counts how the atoms share the space.", "Our own script averages the atoms' charges, and gives any maximum of the density on a bond between two like atoms of a non-metal or metalloid to those atoms.", "Electrons between the atoms, as in an electride, count as an atom's unless the density has a maximum there.", "The values leave out spin–orbit coupling."], "structure": {"cell": {"a": 12.994, "b": 7.472, "c": 10.598, "beta": 114.04}, "sites": [["Ca", "8f", 0.1676, 0.0832, 0.2496], ["Ir", "4c", 0.25, 0.25, 0], ["Ir", "8f", 0.0861, 0.2419, 0.5003], ["Ga", "4e", 0, 0.3734, 0.25], ["Ga", "8f", 0.059, 0.0871, 0.9263], ["Ga", "8f", 0.1029, 0.4175, 0.064], ["Ga", "8f", 0.1031, 0.3144, 0.7488], ["Ga", "8f", 0.224, 0.4183, 0.4281]], "relaxed_in": "r²SCAN", "starting_structure": "a calculated one from the Alexandria database"}, "values": {"mean_charges_e": {"Ca": 1.35, "Ir": -1.49, "Ga": 0.2}, "charges_of_unlike_sites_e": {"Ga1": 0.07, "Ga2": 0.25, "Ga3": 0.28, "Ga4": 0.07, "Ga5": 0.25}, "mean_basin_volumes_Å3": {"Ca": 12.9, "Ir": 23.3, "Ga": 15.5}}, "ground_state": {"method": "r²SCAN", "program": "our DFT code", "energy_above_hull_meV_per_atom": 0, "magnetic_order": "none"}, "run_times": {"this_property": ["Our DFT code, r²SCAN single point with Bader charges (28 atoms, 192 k-points): 60 s on 16 vCPUs (Intel Xeon)."]}}